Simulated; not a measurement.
{"formula": "Tl2MnU2Se6", "space_group": "C2/m", "property": "plasma frequency and Fermi velocity", "method": {"name": "r²SCAN+rVV10", "program": "The DFT code and BoltzTraP2 26.3.1", "known_error": "In our tests on 28 metals, its plasma frequencies missed the measured ones by 13% in the median and were mostly too high, most of all in the magnets Fe and FeSn, at 1.7 and 2.6 times the measured."}, "notes": ["BoltzTraP2 interpolated the bands from 12571 irreducible k-points. The sums over the Fermi surface are at 300 K, without spin–orbit coupling. The plasma frequency is Drude's, unscreened. All electrons are taken to have one mean free path λ, which isn't calculated. Correlations that make electrons heavier are left out.", "In reality an actinide's 5f bands are much changed by spin–orbit coupling and by correlation, which are left out, so these figures are only a rough guide wherever those bands reach the Fermi level.", "These are the figures of the magnetic order that is given, and can change much with that order.", "The remaining notes are on the crystal's structure and ground state.", "A partly filled 5f shell has several states in r²SCAN, and a calculation can end in one that is up to 0.1 eV per atom above the lowest, with another gap and another ranking of the magnetic orders.", "The ground state's moments on uranium are the spins alone, without the orbital moments that spin–orbit coupling brings. The real moments on uranium, and their order, may be quite different, or they may vanish.", "r²SCAN puts the filled 5f levels of uranium too high and the empty ones too low, which can close a gap, and then makes its magnetic order unreliable.", "Without a U, r²SCAN+rVV10 can turn an insulating sulfide or selenide with moments into a metal, as r²SCAN did GaV₄S₈ in our tests, though most such metals had no gap in HSE06 either.", "r²SCAN+rVV10 can give a metal moments that are too large, or that the real one lacks, and can choose the wrong order."], "caution": "Some of these results are doubtful; see the notes after them.", "structure": {"cell": {"a": 7.021, "b": 12.134, "c": 8.074, "beta": 106.98}, "sites": [["Tl", "4g", 0, 0.1676, 0], ["Mn", "2c", 0, 0, 0.5], ["U", "4h", 0, 0.3336, 0.5], ["Se", "4i", 0.2556, 0, 0.3023], ["Se", "8j", 0.2326, 0.1643, 0.7035]], "relaxed_in": "r²SCAN+rVV10", "starting_structure": "a calculated one from the Alexandria database"}, "values": {"plasma_frequency_eV": 0.68, "rms_fermi_velocity_1e5_m_per_s": 1.61, "resistivity_times_mean_free_path_1e-16_ohm_m2": 183, "lowest_plasma_frequency_eV": 0.21, "highest_plasma_frequency_eV": 1.13, "resistivity_times_mean_free_path_along_best_axis_1e-16_ohm_m2": 69.6, "resistivity_times_mean_free_path_along_worst_axis_1e-16_ohm_m2": null, "spin_polarisation_of_current_percent": 100}, "ground_state": {"method": "r²SCAN+rVV10", "program": "dft", "energy_above_hull_meV_per_atom": 43, "magnetic_order": "ferromagnetic", "kind_of_order_is_decided_in_this_method": false}, "notes_on_the_results": {"notes": ["The plasma frequency is 1.13 eV at 2° from a, 0.29 along b and 0.21 at 2° from the normal to the ab plane, with a root mean square of 0.68.", "The resistivity times λ is 69.6 × 10⁻¹⁶ Ω m² along a, 774 along b and 1400 normal to the ab plane, with a harmonic mean of 183. A product of over 999 isn't given as a value, since it is only rough, and the k-mesh's noise can make it far too low.", "The mean plasma frequency is 0.68 eV for the majority spin and 0.00 eV for the minority spin, which add in squares. In these sums the two spins have 0.21 and 0.00 states per eV and atom. With one relaxation time, the current's spin polarisation is 100%, in favour of the majority spin.", "Its free electrons move almost only along one direction. Such a metal often opens a gap by a Peierls distortion, which needs a larger cell or less symmetry than the relaxation allows.", "In this method it has few carriers, whose number rests on a slight overlap of the bands, so these figures are only rough.", "The remaining notes are on the crystal's structure and ground state.", "The magnetic order is undecided, since the lowest states are too close to rank with confidence."]}, "run_times": {"this_property": ["r²SCAN+rVV10 single point with band energies, 35 runs (11 atoms, 294 k-points, spin-polarised): from 39 s (bands at 504 k-points) to 3.5 min (bands at 698 k-points) on 16 vCPUs, summing to 71 min.", "BoltzTraP2, band interpolation and Boltzmann transport, 4 runs (11 atoms, 4 bands): from 2 s (72 irreducible k-points) to 7 s (1,430 irreducible k-points) on 4 vCPUs, summing to 14 s.", "BoltzTraP2, band interpolation and Boltzmann transport, 2 runs (11 atoms, 4 bands): 36 s (4,172 irreducible k-points) and 8.7 min (12,571 irreducible k-points) on 32 vCPUs.", "Together these used 24 vCPU-hours."]}}